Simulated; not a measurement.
{"formula": "Zr6BCl14", "space_group": "Cmce", "property": "magnetic ground state among collinear orders", "method": {"name": "r²SCAN", "program": "dft", "known_error": "On insulators without a U in our tests, it told rightly whether a magnet has a net moment or is an antiferromagnet in 124 of 135, missed measured ordered moments by 0.4 μB on average, and gave an order to 9 of 22 that really have none. Its competing phases and elements may have used any of our builds. Put on one zero, their energies agreed within 0.13 meV per atom in nine of ten, but about one magnetic run in fifty ended in another state."}, "notes": ["The moments are spins alone, and a site's is that within a sphere whose radius is about 0.4 of its atom's shortest bond.", "A label such as Zr1 counts that element's sites, in the structure's order."], "caution": "Some of these results are doubtful; see the notes after them.", "values": {"magnetic_order": "antiferromagnetic", "kind_of_order_is_decided_in_this_method": true, "net_moment_μB_per_formula_unit": 0.0, "site_moments_μB": {"Zr1": [0.1, -0.1], "Zr2": [0.05, -0.05], "B": [0.04, -0.04], "Cl2": [0.01, -0.01], "Cl4": [0.01, -0.01], "Cl5": [0.01, -0.01]}, "list_of_orders": [{"order": "the ground state's order (spins opposed in all of the Zr1–Zr1 pairs at 6.34 Å)", "energy_meV_per_magnetic_atom": -1.3}, {"order": "spins opposed in half of the Zr1–Zr1 pairs at 6.34 Å", "energy_meV_per_magnetic_atom": -0.5}, {"order": "parallel spins", "energy_meV_per_magnetic_atom": 0}, {"order": "an opposed order", "energy_meV_per_magnetic_atom": 0.0}]}, "structure": {"cell": {"a": 14.332, "b": 12.751, "c": 11.624}, "sites": [["Zr", "8f", 0, 0.1504, 0.1096], ["Zr", "16g", 0.1187, 0.0707, 0.8834], ["B", "4a", 0, 0, 0], ["Cl", "8d", 0.2519, 0, 0], ["Cl", "8e", 0.25, 0.3481, 0.25], ["Cl", "8f", 0, 0.1592, 0.7405], ["Cl", "16g", 0.1223, 0.0866, 0.2497], ["Cl", "16g", 0.1233, 0.2433, 0.992]], "relaxed_in": "r²SCAN", "starting_structure": "a measured one from the Crystallography Open Database"}, "ground_state": {"method": "r²SCAN", "program": "dft", "energy_above_hull_meV_per_atom": 0}, "notes_on_the_results": {"notes": ["By their coarse meshes of k-points, the list's energies can be several meV off.", "Spins are parallel out to 4.60 Å, and opposed in all of the Zr1–Zr1 pairs at 6.34 Å and in all at 7.16 Å. Each spin is spread over several atoms or lies between them. The spin density's absolute value adds up to 1.25 μB per formula unit, and the moments within atomic spheres, without their signs, to 0.50. The state that counts as parallel spins has a net moment of 1.00 μB per formula unit.", "This is the lowest state found from ten collinear starts. The list's distances and energies, per magnetic atom, are from rougher runs with fewer k-points, on the structure relaxed from parallel spins. With the full k-points, and relaxed only where that promised a gain, this state lies 1.3 meV per magnetic atom below parallel spins. Relaxing this order promised next to no gain, so its structure is the one to which the parallel start relaxed. Most of the moment lies outside the spheres of the atoms that count as magnetic, so these energies aren't couplings between those atoms' spins. The list leaves out the starts that lost their opposed spins, or that were compared only on other k-points. The atoms that count as magnetic here are 1/3 of the Zr.", "In r²SCAN, a gap as narrow as this crystal's is often half the real one, or less."]}}